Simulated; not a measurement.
{"formula": "Ca2SiO4", "space_group": "I4/mmm", "property": "point defect", "of": {"defect": "interstitial Si"}, "method": {"name": "r²SCAN supercell at one k-point, searched from several starting structures in PBEsol, relaxed in VASP, given its energies by single points in our DFT code, corrected for its size, and set against HSE06's band edges", "program": "VASP 6.6.1 for the supercells' structures, with our DFT code for their energies, our DFT code for the band edges and the permittivity, and pydefect 0.10.1 for the correction", "known_error": "This sort of defect wasn't checked systematically, but donors' levels deeper than 0.1 eV were 0.4 eV from measured ones on average, and anion vacancies' 0.6 eV; formation energies were 0.5 eV off for Schottky and Frenkel pairs, nearly all in halides, and a like calculation of neutral oxygen vacancies was 0.8 eV off. All those tests but the oxygen vacancies' had VASP's energies for the supercells, and not our DFT code's. The cells weren't relaxed again in our DFT code, which would usually change the energies only slightly. A capture's relaxation and emission peak are more sensitive to that."}, "notes": ["Charges from +4 to −4 were calculated, in a supercell of 63 atoms whose images lie 9.5 Å apart. There, at one mean-value k-point, away from Γ, VASP relaxed 30 defect structures with PBEsol, and then, with r²SCAN, the best at each charge that the defect held. A relaxation stops, often at its first step in the second functional, once it is predicted to gain under 4 meV more in the first or 8 meV in the second, and that gain is counted. One that runs out of steps may have up to 50 meV left. The size correction (after Kumagai and Oba) uses a static permittivity of 11.7 to 16.3 by axis.", "The remaining notes are on the crystal's structure and ground state.", "The gap in r²SCAN is typically 20 to 30% too narrow, by our tests."], "caution": "Some of these results are doubtful; see the notes after them.", "values": {"host_band_gap_eV": 6.13, "stable_charges": [4, 0, -1, -2], "transition_levels": [{"charges": "+4/0", "above_valence_band_eV": 3.58, "below_conduction_band_eV": 2.54}, {"charges": "0/-1", "above_valence_band_eV": 3.79, "below_conduction_band_eV": 2.33}, {"charges": "-1/-2", "above_valence_band_eV": 4.71, "below_conduction_band_eV": 1.42}], "formation_energy_with_fermi_level_at_valence_band_top_eV": {"+4": -6.27, "+3": -1.71, "+2": 1.09, "+1": 4.76, "0": 8.07, "-1": 11.87, "-2": 16.58, "-3": 23.6}, "formation_energy_with_fermi_level_in_mid_gap_eV": 5.98, "growth_for_these_energies": {"favours_the_defect": "most", "chemical_potentials_from_elements_at_0_K_eV": {"Si": 0.0}, "in_equilibrium_with": ["the phases into which the crystal would decompose, in its place", "elemental Si"]}, "opposite_growth": {"chemical_potentials_from_elements_at_0_K_eV": {"Si": -7.99}, "in_equilibrium_with": ["the phases into which the crystal would decompose, in its place", "O₂ gas at 1000 K and 1 bar", "solid Ca₃SiO₅ from the Materials Project", "solid Ca₈Si₅O₁₈ from the Materials Project"], "adds_to_formation_energy_eV": 7.99}, "unpaired_electrons": {"+4": 0, "0": 0, "-1": 1, "-2": 0}, "capture_of_a_carrier": {"charge_before": 0, "captures": "hole", "zero_phonon_line_eV": 3.31, "relaxation_energy_eV": 1.35, "mean_phonon_energy_meV": 59, "huang_rhys_factor": null, "classical_barrier_to_nonradiative_capture_eV": 0.71, "emission_peak_if_radiative_eV": 1.96, "emission_width_at_300_K_eV": 0.74}}, "structure": {"cell": {"a": 3.567, "c": 11.637}, "sites": [["Ca", "4e", 0, 0, 0.3538], ["Si", "2a", 0, 0, 0], ["O", "4c", 0, 0.5, 0], ["O", "4e", 0, 0, 0.1553]], "relaxed_in": "r²SCAN", "starting_structure": "a calculated one from the Materials Project"}, "ground_state": {"method": "r²SCAN", "program": "our DFT code", "energy_above_hull_meV_per_atom": 153, "magnetic_order": "none"}, "notes_on_the_results": {"notes": ["Aligned by the mean electrostatic potential, HSE06's valence-band top lies 0.80 eV below r²SCAN's, and its conduction-band bottom 0.41 eV above r²SCAN's, whose gap is 4.92 eV with the supercell's settings. Unless it is said below, a deep level stays put while those edges move, so its depth changes by that edge's shift.", "The formation energies and levels are from single points in our DFT code with r²SCAN, at the same k-point, on the structures that VASP relaxed: the perfect cell's and the defect's at charges of +4, +3, +2, +1, 0, −1, −2, −3 and −4. The elements' energies are our DFT code's too, as the chemical potentials are. The structures, the spins, the orbitals that decide which states count and the relaxation that follows a capture are VASP's. So are r²SCAN's own gap and band edges above, and the energy by which the perfect crystal traps a carrier, which therefore compares only roughly with the energies here.", "The level (+4/0) takes more than one electron at once (negative U), and there the charge +3 lies 0.98 eV higher, +2 lies 0.19 eV higher and +1 lies 0.28 eV higher.", "At a charge of +4, it has 4 O at 1.63 Å. At a charge of 0, it has 1 O at 1.61 Å, and one O atom has moved 1.5 Å away from it. At a charge of −1, with one unpaired electron and 57% of the atoms' spin on one Si and one O, it has 1 O at 1.64 Å, and one O atom has moved 1.6 Å away from it. At a charge of −2, it has 1 O at 1.70 Å, and one O atom has moved 1.8 Å away from it.", "At a charge of +2 it or the atoms near it can rearrange, but the best such structure that was found misses being stable by 0.19 eV where it comes nearest: it has 3 O at 1.72 to 1.76 Å, and one Ca atom has moved 1.5 Å away from it.", "These energies put the crystal 129 meV per atom above its competing phases of other formulas, so it is taken as level with them, which narrows the chemical potentials' range or fixes them.", "At a charge of 0 the defect can capture a hole from the valence-band top, which frees 3.31 eV. The atoms then move, by 11.5 amu^½ Å in mass-weighted distance, and give 1.35 eV to phonons, so the emission peaks at 1.96 eV. Of that relaxation, 0.40 eV is the correction for the cell's size, mostly for the ions' polarisation beyond it. The motion and its forces are only those within the cell. By the forces that set off that motion, the phonons' mean energy is 59 meV, and so the Huang–Rhys factor is 23. That makes the band 0.66 eV wide at half its height in the cold, and 0.74 eV at 300 K. The two states' parabolas cross 0.71 eV up, which is the classical barrier to capture without light. Any error in HSE06's gap passes into these energies. This capture is at the level (+1/0), 3.31 eV above the valence-band top and 2.82 eV below the conduction-band bottom. That isn't among the levels above, since the state at a charge of +1 misses being stable by 0.28 eV where it comes nearest. In that state, with one unpaired electron and 59% of the atoms' spin on one Si and one Ca, it has 3 O at 1.73 to 1.92 Å, and one Ca atom has moved 0.8 Å away from it. Stiff modes rule the phonons' mean energy, and far softer ones the atoms' motion, so that Huang–Rhys factor can't be trusted. The hole is taken from its band's edge, though by this method it first traps itself in this crystal, by 0.42 eV, which would lower the zero-phonon line by as much. In our tests in GaN, this method's emission peaks were 0.15 to 0.9 eV too low.", "O₂ is taken as no richer than at 1000 K and 1 bar, and all else is at 0 K. With the Fermi level less than 1.57 eV above the valence-band top its energy is below zero, so it would form until it had pushed the Fermi level back. No growth is in equilibrium with so unstable a crystal. Its own atoms' chemical potentials are on average 0.13 eV higher than those that are used, and one element's may be many times that, which would shift the formation energies, but not the levels.", "At a charge of −3, where it isn't stable, the last carriers may be the band's own, which only so small a cell holds near the defect. The size correction reaches 2.9 eV, so the energy at a charge of +4 and +3 is less sure. Each charge's spin was chosen at a k-point that splits degenerate levels, and in PBEsol unless another came close there, so a higher one may be the true one. Only its likeliest places were calculated, so a lower one may have been missed. Only the nearest neighbours are listed, so longer bonds may be left out. HSE06 often makes so wide a gap too narrow, by a few tenths of an eV or, in the widest, by over 2 eV, so levels may lie further from one edge or both than is given, and one just inside the true gap may be missed. The edges' error also passes into the formation energies of charged states, and of those with a shallow or localised carrier.", "At one or more charges, the potentials at the distant atoms, on which the correction for the supercell's size is aligned, disagree among themselves. So that correction is unusually uncertain there, and the values that it's likeliest to spoil aren't given.", "The remaining notes are on the crystal's structure and ground state.", "The crystal lies 153 meV per atom above another structure of this formula, a measured one (COD 9014595) in space group Pnma."]}, "run_times": {"this_property": ["Our DFT code, r²SCAN single point (7 atoms, 147 k-points): 5 s on 4 vCPUs (AMD EPYC).", "Our DFT code, HSE06 single point with band energies (7 atoms, 64 k-points, bands at 2 k-points): 86 s on 16 vCPUs (AMD EPYC).", "Our DFT code, r²SCAN single point with band energies (7 atoms, 243 k-points, bands at 4 k-points): 5 s on 4 vCPUs (AMD EPYC).", "Our DFT code, r²SCAN DFPT Γ-point phonons, permittivity and Born charges with their ground state (7 atoms, 147 k-points, further k-points of its own for the field's response): 17 s on 4 vCPUs (AMD EPYC).", "pydefect, finite-size charge corrections, 36 runs: 1 to 3 s each on 4 vCPUs, summing to 75 s.", "Our DFT code, r²SCAN single point, 10 runs (1 k-point): from 15 s (64 atoms, charged cell) to 31 s (64 atoms, spin-polarised, charged cell) on 4 vCPUs (Intel Xeon), summing to 3.6 min.", "Its runs, timed or not, include those on the perfect crystal, and any on an element, but not those behind its hull of competing phases."]}}